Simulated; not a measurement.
{"formula": "Zn2TeSe", "space_group": "I-42d", "property": "point defect", "of": {"defect": "Te on Zn's site"}, "method": {"name": "HSE06 supercell at one k-point, with the atoms held where r²SCAN+rVV10 left them after a search in PBEsol, and corrected for its size", "program": "VASP 6.6.1, with our DFT code for the band gap and the permittivities, and pydefect 0.10.1 for the correction", "known_error": "This sort of defect wasn't checked systematically, but donors' levels deeper than 0.1 eV were 0.3 eV from measured ones on average, and anion vacancies' 0.5 eV."}, "notes": ["Charges from +4 to −2 were calculated, in a supercell of 48 atoms whose images lie 11.0 Å apart. There, at one mean-value k-point, away from Γ, VASP relaxed 25 defect structures with PBEsol, and then, with r²SCAN+rVV10, the best at each charge that the defect held. A relaxation stops, often at its first step in the second functional, once it is predicted to gain under 4 meV more in the first or 8 meV in the second, and that gain is counted. One that runs out of steps may have up to 50 meV left. The size correction (after Kumagai and Oba) uses a static permittivity of 10.0.", "Only the nearest neighbours are listed, so longer bonds may be left out.", "The remaining notes are on the crystal's structure and ground state.", "The gap in r²SCAN+rVV10 is typically 20 to 30% too narrow, by our tests.", "With spin–orbit coupling a gap in r²SCAN+rVV10 is usually too narrow, so it needn't be nearer the real one than the gap without."], "caution": "Some of these results are doubtful; see the notes after them.", "values": {"host_band_gap_eV": 2.28, "stable_charges": [2, 1, 0, -1, -2], "transition_levels": [{"charges": "+2/+1", "above_valence_band_eV": 0.28, "below_conduction_band_eV": 2.01}, {"charges": "+1/0", "above_valence_band_eV": 0.7, "below_conduction_band_eV": 1.58}, {"charges": "0/-1", "above_valence_band_eV": 1.68, "below_conduction_band_eV": 0.61}, {"charges": "-1/-2", "above_valence_band_eV": 1.83, "below_conduction_band_eV": 0.46}]}, "structure": {"cell": {"a": 5.861, "c": 11.712}, "sites": [["Zn", "8d", 0.274, 0.25, 0.125], ["Te", "4a", 0, 0, 0], ["Se", "4b", 0, 0, 0.5]], "relaxed_in": "r²SCAN+rVV10", "starting_structure": "a calculated one from the Alexandria database"}, "ground_state": {"method": "r²SCAN+rVV10", "program": "our DFT code", "energy_above_hull_meV_per_atom": 14, "magnetic_order": "none"}, "notes_on_the_results": {"notes": ["VASP then ran HSE06 on five of the defect's structures and on the perfect cell, with the atoms held. Those are the states that were stable in r²SCAN or might become so, and the hybrid hasn't tested any other charge. The valence-band top is the perfect cell's highest level, moved by r²SCAN's step from its k-point to the true top, and the gap of 2.3 eV is HSE06's by our DFT code. These values leave out spin–orbit coupling, which narrows the ground state's gap by 0.19 eV.", "As the Fermi level rises through the gap, the defect's charge goes from +2 to +1, then 0, then −1, then −2. (+2/+1) lies 0.28 eV above the valence-band top and 2.01 eV below the conduction-band bottom. (+1/0) lies 0.70 eV above the valence-band top and 1.58 eV below the conduction-band bottom. (0/−1) lies 1.68 eV above the valence-band top and 0.61 eV below the conduction-band bottom. (−1/−2) lies 1.83 eV above the valence-band top and 0.46 eV below the conduction-band bottom.", "Counting from the valence-band top, the study from r²SCAN+rVV10's energies, in the same gap, has (+2/+1) at 0.21 eV; (+1/0) at 0.75 eV; (0/−1) at 1.52 eV; (−1/−2) at 1.79 eV.", "At a charge of +2, it has 2 Se at 2.76 to 2.80 Å and 2 Te at 2.87 Å, where Zn had 2 Se at 2.46 Å and 2 Te at 2.62 Å. At a charge of +1, with one unpaired electron and 84% of the atoms' spin on two Te, it has 2 Se at 2.74 Å and 2 Te at 2.87 to 3.28 Å, where Zn had 2 Se at 2.46 Å and 2 Te at 2.62 Å, and lies 0.7 Å off the site. At a charge of 0, it has 1 Se at 2.78 Å, 2 Te at 2.84 Å and 1 Zn at 3.34 Å, where Zn had 2 Se at 2.46 Å and 2 Te at 2.62 Å (of which 1 Se is now 3.46 Å away), and lies 1.0 Å off the site. At a charge of −1, with one unpaired electron and 78% of the atoms' spin on two Te, it has 1 Se at 2.68 Å, 1 Zn at 2.76 Å and 2 Te at 2.91 to 3.26 Å, where Zn had 2 Se at 2.46 Å and 2 Te at 2.62 Å (of which 1 Se is now 3.53 Å away), and lies 1.3 Å off the site, and one Se atom has moved 1.1 Å away from the defect's site. At a charge of −2, it has 2 Zn at 2.60 to 2.72 Å, 1 Se at 2.62 Å and 1 Te at 3.05 Å, where Zn had 2 Se at 2.46 Å and 2 Te at 2.62 Å (of which 1 Te is now 3.56 Å away and 1 Se is now 3.62 Å away), and lies 1.6 Å off the site, and one Se atom has moved 1.5 Å away from the defect's site, and one Se and one Te have formed a bond of 3.08 Å.", "That near the valence-band top, and at so high a charge, (+2/+1) may not lie in the gap at all, given the error of the correction for the cell's size.", "The charge −1 is stable by only 0.08 eV, which is within this method's error, so it may not be stable at all.", "The remaining notes are on the crystal's structure and ground state.", "An estimate puts this formula's other structure higher. It rests on a stored DFT result in our DFT code's r²SCAN, shifted by a fit to the scale of our DFT code's r²SCAN+rVV10. Only the shift depends on a structure that a learned potential relaxed."]}, "run_times": {"this_property": ["Our DFT code, r²SCAN single point, 2 runs (8 atoms): 8 s (75 k-points) and 12 s (200 k-points) on 4 vCPUs (AMD EPYC).", "Our DFT code, r²SCAN single point with band energies, 3 runs (8 atoms): from 9 s (75 k-points, bands at 13 k-points) to 35 s (75 k-points, bands at 49 k-points) on 4 vCPUs, summing to 61 s.", "Our DFT code, HSE06 single point with band energies (8 atoms, 75 k-points, bands at 1 k-point): 37 s on 16 vCPUs (AMD EPYC).", "Our DFT code, r²SCAN DFPT Γ-point phonons, permittivity and Born charges with their ground state (8 atoms, 75 k-points, 7×7×7 k-mesh for the density and further k-points of its own for the field's response): 44 s on 16 vCPUs (AMD EPYC).", "pydefect, finite-size charge corrections, 28 runs: 2 to 4 s each on 4 vCPUs, summing to 68 s.", "Its runs, timed or not, include those on the perfect crystal, and the semilocal search for the defect's structures."]}}